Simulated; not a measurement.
{"formula": "Sc3RuAg2", "space_group": "P4/mmm", "property": "optical response and colour of a metal", "method": {"name": "r²SCAN", "program": "dft", "known_error": "In our tests on 21 metals, its reflectance near 633 nm missed the measured one by 4 percentage points in the median, but by 19 to 28 in copper, TiN and AuAl₂, and in an earlier test by 38 in VN."}, "notes": ["The spectrum is that of independent particles, without local fields or spin–orbit coupling. The free electrons' damping isn't calculated, but taken as 0.1 eV. The transitions between bands are smeared by 0.1 eV, and their lifetimes, which would smooth peaks and dips, are left out.", "A reflectance is a flat surface's at normal incidence, and the colour is that of its mirror reflection in daylight. They and ε are means over polarisations. The film is free-standing and has that mean ε, and the sunlight is AM1.5G. The sphere is far smaller than the wavelength, and a value for a range is a mean over photon energy.", "r²SCAN puts the filled d bands of Ag too high, so any transitions from them begin too low, in a true metal by some tenths of an eV.", "The lowest plasmon is taken as the first energy at which ε₁ rises through zero with an ε₂ under 2, or under 5 if that zero is sharp. The strongest peak of energy loss can lie far higher. Over 8 eV ε₁ often grazes zero, so the plasmon can be many eV wide, and another zero could have counted. Its energy hasn't been tested against measurement."], "values": {"unscreened_plasma_energy_of_free_electrons_eV": 4.85, "least_unscreened_plasma_energy_over_polarisations_eV": 4.61, "polarisation_of_plasmon_and_onset": "along c", "lowest_plasmon_eV": 11.59, "interband_onset_eV": null, "reflectance_percent": {"450 nm": 39, "550 nm": 45, "633 nm": 50, "650 nm": 50}, "permittivity_at_633_nm": {"ε1": -1.0, "ε2": 15}, "interband_ε2": {"0.5 eV": 45, "0.75 eV": 20, "1 eV": 16, "1.25 eV": 20, "1.5 eV": 14, "2 eV": 14, "3 eV": 10, "5 eV": 7.6}, "plasmonic_quality_−ε1/ε2_at_633_nm": 0.07, "colour_CIELAB": {"L*": 73, "a*": 3, "b*": 7, "C*": 8}, "sunlight_absorbed_by_an_opaque_piece_percent": 44, "daylight_through_a_10_nm_film_percent": 36, "width_of_hyperbolic_range_eV": 0.0, "absorption_of_a_small_sphere_in_water_um2_per_um3": {"400 to 700 nm": 21, "700 to 1350 nm": 7.9}, "mean_interband_ε2_from_800_to_2500_nm": 20}, "structure": {"cell": {"a": 3.277, "c": 10.424}, "sites": [["Sc", "1a", 0, 0, 0], ["Sc", "2g", 0, 0, 0.3541], ["Ru", "1d", 0.5, 0.5, 0.5], ["Ag", "2h", 0.5, 0.5, 0.1756]], "relaxed_in": "r²SCAN", "starting_structure": "a calculated one from the Alexandria database"}, "ground_state": {"method": "r²SCAN", "program": "dft", "energy_above_hull_meV_per_atom": 5, "magnetic_order": "none"}, "notes_on_the_results": {"notes": ["The free electrons' plasma energy is 4.85 eV (4.6 across c and 5.3 along c). The plasmon is given for light polarised along c, where the crystal conducts best. That polarisation's ε₁ first rises through zero at 2.34 eV, but with an ε₂ of 7.0 that is too damped to count as a plasmon. The lowest zero that is sharp, or has little loss, is the plasmon at 11.59 eV.", "Up to 8 eV, the mean ε₂ of the transitions between bands has a local peak of 14 at 4.0 eV. For light polarised along c, the ε₂ of the transitions between bands is already over 1 at 0.3 eV, the lowest energy that is looked at, so no onset is given. A clear window, in which it stays under 1 just above the plasmon, is looked for only where the plasmon lies under 5 eV.", "At 633 nm, depending on the polarisation, it reflects 52% across c and 48% along c, a contrast of 3 points by the unrounded values.", "The absorption of a small sphere of it in water has no strong, clear peak between 0.5 and 5 eV, but rises to 66 μm² per μm³ by 5 eV. The sphere's plasmon needs ε₁ near −3.5 and a small ε₂.", "From 1.70 eV to 1.94 eV, ε₁ is negative for one polarisation and positive for another, and that is the widest of several such stretches. But to count as hyperbolic it has to be larger in size than ε₂ in both, and no such range is 0.05 eV wide. Within that stretch it comes nearest at 1.80 eV, where ε is 2.0 + 16i across c and −4.0 + 8.5i along c."]}, "run_times": {"this_property": ["r²SCAN single point with independent-particle optics (6 atoms, 588 k-points, 147-point k-mesh for the optics, 99 bands, k·p interpolation between the k-points): 45 s on 4 vCPUs (AMD EPYC)."]}}